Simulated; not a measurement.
{"formula": "La3SbO3", "space_group": "C2/m", "property": "point defect", "of": {"defect": "O on Sb's site"}, "method": {"name": "HSE06 supercell at one k-point, with the atoms held where r²SCAN left them after a search in PBEsol, and corrected for its size", "program": "VASP 6.6.1, with our DFT code for the band gap and the permittivities, and pydefect 0.10.1 for the correction"}, "notes": ["Charges from +1 to −3 were calculated, in a supercell of 70 atoms whose images lie 12.4 Å apart. There, at one mean-value k-point, away from Γ, VASP relaxed 19 defect structures with PBEsol, and then, with r²SCAN, the best at each charge that the defect held. A relaxation stops, often at its first step in the second functional, once it is predicted to gain under 4 meV more in the first or 8 meV in the second, and that gain is counted. One that runs out of steps may have up to 50 meV left. The size correction (after Kumagai and Oba) uses a static permittivity of 23 to 31 by axis."], "caution": "Some of these results are doubtful; see the notes after them.", "values": {"host_band_gap_eV": 1.3, "stable_charges": null, "transition_levels": [{"charges": "+1/0", "above_valence_band_eV": 0.51, "below_conduction_band_eV": 0.79}, {"charges": "0/-2", "above_valence_band_eV": null, "below_conduction_band_eV": null}, {"charges": "-2/-3", "above_valence_band_eV": null, "below_conduction_band_eV": null}]}, "structure": {"cell": {"a": 13.893, "b": 4.123, "c": 12.379, "beta": 118.66}, "sites": [["La", "4i", 0.1192, 0, 0.4442], ["La", "4i", 0.1279, 0, 0.8989], ["La", "4i", 0.3462, 0, 0.7933], ["Sb", "4i", 0.377, 0, 0.317], ["O", "4i", 0.064, 0, 0.2024], ["O", "4i", 0.3104, 0, 0.589], ["O", "4i", 0.3392, 0, 0.9883]], "relaxed_in": "r²SCAN", "starting_structure": "a measured one from the Crystallography Open Database"}, "ground_state": {"method": "r²SCAN", "program": "our DFT code", "energy_above_hull_meV_per_atom": 0, "magnetic_order": "none"}, "notes_on_the_results": {"notes": ["VASP then ran HSE06 on five of the defect's structures and on the perfect cell, with the atoms held. Those are the states that were stable in r²SCAN or might become so, and the hybrid hasn't tested any other charge. The valence-band top is the perfect cell's highest level, moved by r²SCAN's step from its k-point to the true top, and the gap of 1.3 eV is HSE06's by our DFT code. These values leave out spin–orbit coupling, which narrows the ground state's gap by 0.03 eV.", "The study in r²SCAN has these doubts. At a charge of −2, but for the move of the conduction-band bottom to HSE06's, electrons are bound hardly more deeply than in the perfect crystal, if at all, and may lie on the host. So that charge isn't counted. The closed shell at a charge of −1 came out unstable beside a stable open one, from whose structure it wasn't started. So a lower form or spin of it may have been missed, and its energy and levels aren't settled. That charge may be the lowest in mid-gap, so the energy there isn't settled. Whether a charge more negative than −1 is stable isn't known, since that turns on an energy that this method can't give. The hybrid ran only on its structures, so a level beside a charge of −1 and −2 isn't settled here either.", "As the Fermi level rises through the gap, the defect's charge seems to go from +1 to 0, then −2, then −3. (+1/0) lies 0.51 eV above the valence-band top and 0.79 eV below the conduction-band bottom. (0/−2) isn't settled, and came out 0.79 eV above the valence-band top and 0.51 eV below the conduction-band bottom. It takes more than one electron at once (negative U), and there the charge −1 lies 0.18 eV higher. (−2/−3) isn't settled, and came out 1.17 eV above the valence-band top and 0.13 eV below the conduction-band bottom.", "Counting from the valence-band top, the study from r²SCAN's energies, in the same gap, has (+1/0) at 0.44 eV; (0/−2) at 0.67 eV; (−2/−3) at 1.09 eV. Not all of that study's levels are settled.", "At a charge of +1, it has 5 La at 2.48 to 2.94 Å and 6 O at 2.82 to 4.09 Å, where Sb had 8 La at 3.35 to 3.60 Å and 10 O at 3.84 to 4.08 Å (of which 4 La are now 4.96 to 5.25 Å away and 4 O are now 4.55 to 5.39 Å away), and lies 2.0 Å off the site. At a charge of 0, with one unpaired electron and 64% of the atoms' spin on four La, it has 5 La at 2.35 to 3.42 Å and 6 O at 2.85 to 4.23 Å, where Sb had 8 La at 3.35 to 3.60 Å and 10 O at 3.84 to 4.08 Å (of which 4 La are now 4.97 to 5.56 Å away and 4 O are now 4.70 to 5.47 Å away), and lies 2.3 Å off the site, and one O atom has moved 1.2 Å away from the defect's site. At a charge of −2, with one unpaired electron, it has 4 La at 2.27 to 3.31 Å and 4 O at 2.81 to 3.39 Å, where Sb had 8 La at 3.35 to 3.60 Å and 10 O at 3.84 to 4.08 Å (of which 5 La are now 3.70 to 5.77 Å away and 6 O are now 4.27 to 5.67 Å away), and lies 2.5 Å off the site, and 2 O atoms have moved 1.0 to 1.3 Å off their sites. At a charge of −3, it has 4 La at 2.23 to 3.37 Å and 4 O at 2.74 to 3.44 Å, where Sb had 8 La at 3.35 to 3.60 Å and 10 O at 3.84 to 4.08 Å (of which 5 La are now 3.80 to 5.87 Å away and 6 O are now 4.32 to 5.78 Å away), and lies 2.6 Å off the site, and 2 O atoms have moved 1.0 to 1.4 Å off their sites.", "Much of the conduction-band bottom lies on La, whose 4f levels r²SCAN misplaces, so the defect's levels are less sure than usual. That near the conduction-band bottom, and at so high a charge, (−2/−3) may not lie in the gap at all, given the error of the correction for the cell's size.", "At a charge of +1, 0, −2 and −3 it has moved so far that it is really an interstitial beside a vacancy. Only the nearest neighbours are listed, so longer bonds may be left out.", "The remaining notes are on the crystal's structure and ground state.", "At its size, the gap in r²SCAN is typically 20 to 40% too narrow, by our tests, and can be under half the real one."], "on_the_method": {"known_error": "This sort of defect wasn't checked systematically, but donors' levels deeper than 0.1 eV were 0.3 eV from measured ones on average, and anion vacancies' 0.5 eV."}}, "run_times": {"this_property": ["Our DFT code, HSE06 single point with band energies (14 atoms, 54 k-points, bands at 4 k-points): 6.5 min on 16 vCPUs (AMD EPYC).", "Our DFT code, r²SCAN single point with band energies (14 atoms, 100 k-points, bands at 4 k-points): 23 s on 4 vCPUs (AMD EPYC).", "Our DFT code, r²SCAN DFPT Γ-point phonons, permittivity and Born charges with their ground state (14 atoms, 80 k-points, 405-point k-mesh for the density and further k-points of its own for the field's response): 3.0 min on 16 vCPUs (AMD EPYC).", "pydefect, finite-size charge corrections, 24 runs: 2 to 4 s each on 4 vCPUs, summing to 62 s.", "Its runs, timed or not, include those on the perfect crystal, and the semilocal search for the defect's structures."]}}